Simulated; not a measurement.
{"formula": "CaSb2O6", "space_group": "P-31m", "property": "elastic stiffness", "method": {"name": "r²SCAN, from the stresses under strains of about 1% with the atoms relaxed, at 0 K", "program": "dft", "known_error": "In our tests of r²SCAN on semiconductors and insulators without moments, the bulk modulus was typically 6% from the measured one (167 crystals), and the shear modulus 4%, mostly too high (57)."}, "notes": ["The constants are the independent ones, in Voigt's notation, with x along a and y in the plane of a and b.", "The first three moduli are a polycrystal's, as Hill's means of Reuss's and Voigt's bounds, and they give the sound speeds and the Debye temperature. The hydrostatic bulk modulus is a single crystal's, in the limit of zero pressure. The minimum conductivity is Cahill's estimate of what vibrations alone would carry in the same solid fully disordered, at high temperature, and isn't the crystal's.", "An elastically stable crystal can still have unstable vibrations.", "The values leave out spin–orbit coupling.", "The remaining notes are on the crystal's structure and ground state.", "The gap in r²SCAN is typically 20 to 30% too narrow, by our tests."], "values": {"bulk_modulus_GPa": 110, "shear_modulus_GPa": 57.4, "young_modulus_GPa": 147, "poisson_ratio": 0.28, "elastically_stable": true, "elastic_constants_GPa": {"C11": 265, "C12": 120, "C13": 56.8, "C33": 114, "C44": 47.3, "C15": 11.3}, "density_g_per_cm3": 5.24, "hydrostatic_bulk_modulus_GPa": 96.8, "bulk_modulus_bounds_GPa": [96.8, 123], "shear_modulus_bounds_GPa": [54.1, 60.7], "universal_anisotropy_index": 0.89, "bulk_over_shear_modulus": 1.92, "young_moduli_along_x_y_z_GPa": [196, 196, 96.8], "linear_compressibilities_along_x_y_z_per_TPa": [1.53, 1.53, 7.28], "longitudinal_sound_speed_km_per_s": 5.97, "transverse_sound_speed_km_per_s": 3.31, "mean_sound_speed_km_per_s": 3.69, "debye_temperature_K": 462, "minimum_lattice_thermal_conductivity_W_per_m_K": 1.2}, "structure": {"cell": {"a": 5.257, "c": 5.031}, "sites": [["Ca", "1a", 0, 0, 0], ["Sb", "2d", "1/3", "2/3", 0.5], ["O", "6k", 0.3682, 0, 0.2832]], "relaxed_in": "r²SCAN", "starting_structure": "a measured one from the Crystallography Open Database"}, "ground_state": {"method": "r²SCAN", "program": "dft", "energy_above_hull_meV_per_atom": 0, "magnetic_order": "none"}, "run_times": {"this_property": ["r²SCAN relaxation in a fixed cell for the elastic constants, 4 runs (9 atoms, 150 k-points): from 12 s (4 steps) to 21 s (6 steps) on 16 vCPUs, summing to 67 s.", "r²SCAN relaxation in a fixed cell for the elastic constants (9 atoms, 150 k-points, 1 step): 6 s on 4 vCPUs (AMD EPYC).", "Together these used 18 vCPU-minutes."]}}